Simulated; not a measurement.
{"material": "amorphous Hf₂Si₂O₅N₂", "defect": "Sn in place of Si", "method": "These results are calculated by density functional theory, in the hybrid HSE06 unless a key names another functional. The film is modelled by 6 periodic cells, with no surface, which were chosen from 12 for a low energy, a wide gap and few dangling bonds. First the learned potential PET-MAD-S 1.6 quenched them from the melt at about 70 K/ps, with springs to keep hot anions from pairing. r²SCAN then aged each by keeping whichever of over 100 local disturbances lowered it, and r²SCAN+rVV10 relaxed it to zero stress. Plain r²SCAN then relaxed its atoms once more. Each site is a random Si atom of a cell. The film only relaxes about the defect, and isn't melted or annealed with it, so an impurity that was there during growth may be bonded otherwise. Our plane-wave PAW DFT code relaxed each charge at fixed volume and spin, first in r²SCAN (500 eV) from distorted starts and from the neighbouring charges' structures, and then in HSE06 (450 eV) from the best of those, at Γ. Spin–orbit coupling and zero-point motion are left out. Charged cells have Kumagai and Oba's correction, and vertical levels that of Gake et al., both in our own code, with the film's dielectric constants from perturbation theory in r²SCAN, at Γ in one to three of its cells.", "known_error": "In our tests, mostly on vacancies, H and main-group guests in oxides and nitrides, a site's thermodynamic level in HSE06 moved by 0.05 eV in VASP at the same structures (root mean square), by 0.2 in a cell four times as large, and by 0.2 with 60% more starts, which moved a mean of six sites by 0.1. Most hardly moved, and a few by 1 eV or more. Those starts moved HSE06's vertical levels by 0.4 eV, and formation energies in both HSE06 and r²SCAN by 0.2, apart from two sites in Si₃N₄. Where we compared them, HSE06's gaps of such cells lay from about 1.5 eV under measured ones (SiO₂ and AlN) to about 1 over (Nb₂O₅), so whether a level near an edge is in a real film's gap isn't settled.", "check_against_measurements": "We found no measured level of an identified defect in an amorphous nitride. In HSE06, eleven vertical levels in amorphous oxides were 0.9 eV from measured absorption, photoemission and detrapping energies (root mean square), which misses our bar of 0.6, though an absorption also has the attraction that these leave out. The error in a change was 1.2 eV, against 2.1 for predicting none. HSE06's thermodynamic levels in two silicate glasses failed against redox potentials in melts: under 80% of pairs were in order, and changes were worse than predicting none. A melt compensates each charge and these cells don't, and the errors follow the defect's charge, by about 1 eV for each unit.", "definitions": "A level is the Fermi level at which two relaxed charges are equal in energy, whatever barrier lies between them. A vertical level keeps the atoms of its first charge, and has no attraction between electron and hole. Each method's edges are its own highest filled and lowest empty levels of the same cell with nothing added. They can be tail states, and they and the film's own traps can lie on the miscoordinated atoms that a fast quench leaves. U is the level at which a charge gains an electron less that at which it loses one. It is given only at sites where every carrier is on or beside the defect, and the spin on the Sn changes in both steps with no bond between anions made or broken, so its mean needn't be the difference of the mean levels. A carrier counts as spread if under about half of it lies in a sphere of 15 atoms' volume. So small a cell can't hold a shallow, hydrogen-like state. A state with no unpaired electron is spin-restricted. Each method has its own state of each charge, which is the lowest that it found, except that one with a spread carrier has to be 0.7 eV lower to count, and one with a carrier trapped elsewhere 0.5 eV. Charges that weren't tried can be lower, as the film itself can trap further carriers. A bond is any contact within 0.45 Å of the covalent radii's sum that no third atom bridges at over 80°. Formation energies have the Fermi level at the method's own valence edge, and exchange atoms with grey Sn and Si. They leave out what the glass itself gained, where undoing the defect shows a gain. If the Sn held all the change, its formal valence would be the charge plus 4. An atom's spin or share is that in its Voronoi cell.", "charges_tried": ["+1", "0", "−1", "−2"], "site": "6 of 6", "place_angstrom": [9.38, 7.33, 10.55], "bonds_of_the_Si_that_was_there_in_r2scan": "O at 1.67, N at 1.75, O at 1.76, N at 1.79, O at 1.96 Å", "the_host_cells_atoms_by_number_of_bonds_in_r2scan": {"Hf": {"5": 5, "6": 11, "7": 4}, "N": {"3": 12, "4": 8}, "O": {"2": 18, "3": 31, "4": 1}, "Si": {"4": 18, "5": 2}}, "structure_before_relaxing_made_from_the_r2scan_host": {"lattice_angstrom": [[11.024, -0.077, -0.093], [-0.079, 11.324, 0.432], [-0.09, 0.417, 10.899]], "positions_angstrom": {"Hf1": [6.09, 1.53, 8.98], "Hf2": [8.43, 10.49, 3.09], "Hf3": [1.58, 3.59, 2.9], "Hf4": [5.06, 10.51, 1.46], "Hf5": [4.3, 9.34, 9.01], "Hf6": [10.62, 0.95, 1.78], "Hf7": [9.83, 2.17, 5.11], "Hf8": [8.04, 10.81, 10.85], "Hf9": [10.64, 4.67, 10.72], "Hf10": [9.04, 4.27, 2.69], "Hf11": [8.97, 3.08, 8.25], "Hf12": [4.2, 6.08, 1.06], "Hf13": [1.22, 7.35, 8.74], "Hf14": [5.39, 2.86, 1.69], "Hf15": [4.66, 0.62, 5.71], "Hf16": [7.58, 7.58, 1.77], "Hf17": [5.88, 6.02, 4.32], "Hf18": [6.83, 9.03, 6.54], "Hf19": [0.62, 0.16, 7.28], "Hf20": [3.32, 4.26, 9.53], "N21": [4.47, 4.18, 0.36], "N22": [9.35, 8.42, 0.52], "N23": [6.38, 4.64, 5.89], "N24": [2.34, 3.89, 4.8], "N25": [6.11, 8.58, 8.34], "N26": [2.77, 8.55, 7.94], "N27": [10.35, 4.59, 8.78], "N28": [3.22, 1.87, 6.71], "N29": [10.28, 10.21, 2.36], "N30": [0.1, 7.03, 10.56], "N31": [4.55, 11.36, 8.29], "N32": [3.53, 11.46, 4.35], "N33": [8.59, 0.63, 0.89], "N34": [2.95, 11.33, 1.57], "N35": [6.99, 7.4, 5.27], "N36": [7.08, 9.57, 1.71], "N37": [0.62, 6.29, 7.1], "N38": [1.99, 0.59, 9.16], "N39": [8.11, 6.02, 3.23], "N40": [8.09, 1.12, 8.86], "O41": [8.86, 3.36, 10.31], "O42": [8.59, 8.53, 3.56], "O43": [5.82, 3.94, 3.45], "O44": [9.76, 11.42, 6.86], "O45": [5.31, 10.02, 5.45], "O46": [4.89, 7.45, 10.23], "O47": [0.99, 9.53, 0.45], "O48": [0.25, 1.16, 10.98], "O49": [2.34, 5.95, 9.48], "O50": [0.98, 5.07, 1.56], "O51": [7.14, -0.26, 6.49], "O52": [7.63, 3.17, 1.69], "O53": [4.08, 6.22, 5.09], "O54": [8.42, 1.95, 6.56], "O55": [4.57, 9.25, 2.95], "O56": [1.57, 3.82, 7.44], "O57": [10.68, 3.61, 3.78], "O58": [8.69, 10.21, 8.87], "O59": [9.91, 6.76, 5.06], "O60": [10.83, 1.75, 8.39], "O61": [9.41, 0.84, 3.57], "O62": [9.27, 7.57, 8.9], "O63": [6.63, 5.94, 8.47], "O64": [1.45, 6.4, 4.51], "O65": [0.75, 8.58, 5.9], "O66": [3.11, 8.83, 5.13], "O67": [4.48, 4.62, 7.97], "O68": [5.93, 1.95, 5.16], "O69": [1.47, 3.31, 10.19], "O70": [11.08, 9.4, 8.26], "O71": [7.42, 7.37, 10.6], "O72": [0.76, 1.85, 5.85], "O73": [6.83, 3.38, 8.17], "O74": [10.47, 2.99, 1.45], "O75": [3.44, 2.48, 2.37], "O76": [6.36, 2.54, 10.73], "O77": [8.83, 8.86, 6.69], "O78": [1.34, 1.47, 2.88], "O79": [6.04, 11.15, 10.55], "O80": [9.16, 5.91, 11.56], "O81": [8.17, 3.26, 4.29], "O82": [3.55, 10.05, 10.79], "O83": [10.08, 3.82, 6.45], "O84": [5.72, 6.71, 2.21], "O85": [4.07, 2.23, 9.29], "O86": [0.35, 7.68, 2.18], "O87": [5.6, 0.86, 1.91], "O88": [3.16, 5.25, 2.84], "O89": [2.58, 7.16, 0.89], "O90": [2.0, 10.73, 6.64], "Si91": [8.4, 0.37, 7.3], "Si92": [3.4, 1.16, 8.24], "Si93": [4.08, 9.84, 4.34], "Si94": [0.16, 4.71, 7.44], "Si95": [0.42, 7.02, 5.6], "Si96": [2.19, 9.13, 6.43], "Si97": [6.04, 4.7, 7.55], "Si98": [2.03, 2.91, 6.14], "Si99": [2.28, 10.51, 0.27], "Si100": [2.82, 5.51, 4.44], "Si101": [0.88, 1.87, 9.71], "Si102": [1.08, 6.67, 1.13], "Si103": [9.5, 8.98, 8.13], "Si104": [6.31, 7.25, 9.37], "Si105": [10.78, 8.97, 1.37], "Si106": [2.92, 0.9, 2.57], "Si107": [7.98, 2.14, 0.44], "Si108": [8.48, 7.16, 4.46], "Si109": [6.6, 3.36, 4.82], "Sn110": [9.38, 7.33, 10.55]}}, "gap_in_hse06_ev": 4.27, "gap_in_r2scan_ev": 3.34, "levels": [{"charges": "+1/0", "above_valence_edge_in_hse06_ev": 0.68, "below_conduction_edge_in_hse06_ev": 3.6, "above_valence_edge_in_r2scan_ev": 0.11, "notes_on_hse06": ["Here a carrier lies mainly on the film's atoms beyond the defect's first neighbours at charge +1, in a trap that the film has anyway or that the defect made."]}, {"charges": "0/−1", "above_valence_edge_in_hse06_ev": 3.42, "below_conduction_edge_in_hse06_ev": 0.85, "above_valence_edge_in_r2scan_ev": 2.72}, {"charges": "−1/−2", "above_valence_edge_in_hse06_ev": 2.73, "below_conduction_edge_in_hse06_ev": 1.55, "above_valence_edge_in_r2scan_ev": 2.06}, {"charges": "0/−2", "above_valence_edge_in_hse06_ev": 3.08, "below_conduction_edge_in_hse06_ev": 1.2, "above_valence_edge_in_r2scan_ev": 2.39}], "vertical_levels": [{"from_charge": "−1", "to_charge": "0", "above_valence_edge_in_hse06_ev": 1.72, "below_conduction_edge_in_hse06_ev": 2.56}, {"from_charge": "−1", "to_charge": "−2", "above_valence_edge_in_hse06_ev": 4.29, "below_conduction_edge_in_hse06_ev": -0.01, "notes_on_hse06": ["Here it lies within the conduction band."]}, {"from_charge": "−2", "to_charge": "−1", "above_valence_edge_in_hse06_ev": 1.47, "below_conduction_edge_in_hse06_ev": 2.8}], "u_by_charge_in_hse06_ev": {"−1": -0.69}, "states_in_hse06": [{"charge": "+1", "unpaired_electrons": 1, "carriers": "some trapped elsewhere in the film", "lowest_of_the_charges_tried_at_fermi_levels": "below 0.68 eV", "formation_energy_in_r2scan_ev": 3.63, "correction_included_in_hse06_ev": 0.29, "bonds_of_the_added_Sn": "O at 1.97, N at 2.01, N at 2.02, O at 2.05, O at 2.09 Å", "atoms_with_most_spin": [{"atom": "N35", "spin": 0.8, "from_the_added_atom_angstrom": 5.7, "bonds": "Si at 1.76, Hf at 2.21, Hf at 2.22 Å"}], "other_minima": [{"uncorrected_energy_over_this_in_hse06_ev": 0.13, "unpaired_electrons": 1}, {"uncorrected_energy_over_this_in_hse06_ev": 0.35, "unpaired_electrons": 1}], "unpaired_electrons_tried_in_either_method": [1], "starts": {"HSE06": 3, "r²SCAN": 9}, "largest_force_ev_per_angstrom": 0.014, "relaxed_positions_of_atoms_that_moved_over_0.15_angstrom": {"Hf3": [1.41, 3.46, 2.97], "Hf9": [10.81, 4.55, 10.76], "Hf15": [4.49, 0.65, 5.72], "Hf17": [5.62, 5.92, 4.19], "Hf19": [0.77, 0.33, 7.15], "N28": [3.04, 1.84, 6.79], "N29": [10.28, 10.12, 2.51], "N30": [0.33, 6.82, 10.59], "O41": [8.98, 3.27, 10.38], "O42": [8.31, 8.53, 3.67], "O50": [1.23, 5.02, 1.68], "O53": [4.05, 6.16, 5.4], "O62": [9.78, 7.66, 8.51], "O68": [5.79, 2.03, 5.31], "O70": [11.19, 9.69, 8.08], "O72": [0.73, 1.95, 5.72], "O74": [10.67, 2.9, 1.54], "O77": [8.83, 9.0, 6.53], "O80": [9.29, 5.63, 11.75], "O88": [3.64, 5.55, 3.05], "O90": [2.14, 10.74, 6.55], "Si103": [9.67, 9.16, 7.89], "Sn110": [9.4, 7.23, 10.4]}}, {"charge": "0", "unpaired_electrons": 0, "lowest_of_the_charges_tried_at_fermi_levels": "above 0.68 eV and below 3.08 eV", "formation_energy_in_r2scan_ev": 3.73, "bonds_of_the_added_Sn": "O at 1.97, N at 2.00, N at 2.02, O at 2.05, O at 2.10 Å", "unpaired_electrons_tried_in_either_method": [0], "starts": {"HSE06": 2, "r²SCAN": 8}, "largest_force_ev_per_angstrom": 0.029, "relaxed_positions_of_atoms_that_moved_over_0.15_angstrom": {"Hf19": [0.7, 0.29, 7.22], "N22": [9.31, 8.59, 0.53], "N29": [10.38, 10.18, 2.48], "N30": [0.28, 6.89, 10.51], "N37": [0.68, 6.19, 7.01], "O62": [9.58, 7.63, 8.44], "O70": [11.12, 9.64, 8.15], "O74": [10.6, 2.92, 1.5], "O77": [8.84, 9.09, 6.45], "O80": [9.22, 5.69, 11.72], "Si103": [9.59, 9.15, 7.87], "Sn110": [9.35, 7.29, 10.37]}}, {"charge": "−1", "unpaired_electrons": 1, "carriers": "on or beside the defect", "formation_energy_in_r2scan_ev": 6.46, "correction_included_in_hse06_ev": -0.04, "bonds_of_the_added_Sn": "N at 2.07, O at 2.08, N at 2.10, O at 2.28, O at 2.32 Å", "atoms_with_most_spin": [{"atom": "Sn110", "spin": 0.46}, {"atom": "O71", "spin": 0.13, "from_the_added_atom_angstrom": 2.3, "bonds": "Si at 1.64, Hf at 2.10, Sn at 2.28 Å"}, {"atom": "O62", "spin": 0.1, "from_the_added_atom_angstrom": 2.1, "bonds": "Si at 1.61, Sn at 2.08, Hf at 2.24 Å"}], "other_minima": [{"uncorrected_energy_over_this_in_hse06_ev": 0.1, "unpaired_electrons": 1}], "unpaired_electrons_tried_in_either_method": [1], "starts": {"HSE06": 2, "r²SCAN": 12}, "largest_force_ev_per_angstrom": 0.043, "relaxed_positions_of_atoms_that_moved_over_0.15_angstrom": {"Hf15": [4.47, 0.61, 5.73], "Hf19": [0.82, 0.45, 7.14], "N22": [9.26, 8.51, 0.43], "N28": [3.02, 1.83, 6.79], "N30": [0.23, 6.88, 10.52], "N37": [0.73, 6.18, 6.96], "O44": [9.82, 11.64, 6.82], "O46": [4.65, 7.48, 10.15], "O58": [8.76, 10.2, 8.72], "O62": [10.05, 7.78, 8.29], "O68": [5.75, 1.98, 5.27], "O70": [11.23, 9.88, 8.03], "O71": [7.05, 7.31, 10.73], "O72": [0.73, 1.98, 5.68], "O74": [10.69, 2.89, 1.48], "O77": [8.87, 9.14, 6.42], "O80": [9.23, 5.66, 11.85], "O86": [0.23, 7.63, 2.09], "O90": [2.17, 10.77, 6.53], "Si103": [9.75, 9.27, 7.76], "Si104": [6.11, 7.26, 9.39], "Sn110": [9.25, 7.21, 10.13]}}, {"charge": "−2", "unpaired_electrons": 0, "carriers": "on or beside the defect", "lowest_of_the_charges_tried_at_fermi_levels": "above 3.08 eV", "formation_energy_in_r2scan_ev": 8.52, "correction_included_in_hse06_ev": 0.07, "bonds_of_the_added_Sn": "O at 2.14, N at 2.15, N at 2.19 Å", "other_minima": [{"uncorrected_energy_over_this_in_hse06_ev": 0.1, "unpaired_electrons": 0}], "unpaired_electrons_tried_in_either_method": [0, 2], "starts": {"HSE06": 2, "r²SCAN": 27}, "largest_force_ev_per_angstrom": 0.047, "relaxed_positions_of_atoms_that_moved_over_0.15_angstrom": {"Hf1": [6.15, 1.42, 9.07], "Hf2": [8.73, 10.05, 3.55], "Hf4": [5.1, 10.52, 1.63], "Hf8": [8.09, 10.86, 11.26], "Hf9": [10.35, 4.9, 10.78], "Hf13": [1.17, 7.21, 8.57], "Hf16": [7.72, 7.35, 1.76], "Hf18": [6.88, 9.17, 6.63], "Hf19": [0.79, 0.45, 7.19], "N22": [9.3, 8.62, 0.24], "N29": [10.2, 10.19, 2.19], "N30": [0.15, 7.01, 10.4], "N33": [8.65, 0.88, 0.83], "N35": [7.13, 7.58, 5.31], "N36": [7.25, 9.57, 2.08], "N37": [0.87, 6.01, 6.93], "N39": [7.93, 5.88, 3.47], "N40": [8.13, 0.88, 8.79], "O41": [8.68, 3.59, 10.28], "O42": [9.05, 8.08, 3.33], "O44": [9.8, 11.68, 6.79], "O45": [5.17, 9.88, 5.62], "O46": [4.55, 7.43, 10.06], "O48": [0.43, 1.15, 11.09], "O49": [2.36, 5.88, 9.32], "O51": [7.01, -0.08, 6.23], "O56": [1.61, 3.62, 7.46], "O58": [8.47, 9.9, 7.95], "O59": [9.92, 6.51, 5.17], "O61": [9.49, 0.69, 3.61], "O62": [10.02, 7.76, 7.77], "O63": [6.46, 5.9, 8.57], "O64": [1.43, 6.41, 4.34], "O65": [0.66, 8.44, 5.94], "O66": [2.95, 8.8, 5.06], "O67": [4.46, 4.48, 7.9], "O68": [5.76, 2.08, 5.23], "O69": [1.68, 3.26, 10.2], "O70": [11.07, 9.92, 7.97], "O71": [6.84, 7.39, 10.84], "O72": [0.77, 1.91, 5.68], "O77": [9.1, 9.36, 5.67], "O79": [6.1, 11.14, 10.79], "O80": [9.04, 5.96, 12.04], "O86": [0.28, 7.73, 1.97], "O90": [1.98, 10.73, 6.49], "Si91": [8.34, 0.37, 7.14], "Si94": [0.25, 4.56, 7.46], "Si95": [0.45, 6.85, 5.56], "Si103": [9.82, 9.26, 7.18], "Si104": [6.08, 7.24, 9.4], "Si105": [10.73, 8.98, 1.12], "Si107": [7.91, 2.3, 0.44], "Sn110": [9.13, 7.44, 9.69]}}]}